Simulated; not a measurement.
{"series": "Crystals of M(C12H13)2 (C12H13 is Cc1cc2c(C)ccc(C)[c-]2c1)", "what_changes": "the metal M, or the crystal's form", "about": "These values are gathered from the members' own records, and the series may have further members that aren't given here. A pair of members is compared in the methods that have both. The methods disagree on it if two put it in opposite orders, each by more than any stated margin, and it's otherwise too close to tell if one is within that margin. Signs are counted likewise. A percentage is null where the mean size is within the margin. Agreement between methods doesn't show that they're right.", "quantities": [{"quantity": "the static energy of sublimation, in kJ/mol", "methods_and_checks": ["Plane-wave PAW DFT in VASP 6.6.1, at 520 eV, without spin–orbit coupling. rev-vdW-DF2 relaxed the crystal, with its cell and in its starting symmetry unless a mode at Γ proved clearly unstable, and the free molecule. r²SCAN-D4, r²SCAN+rVV10 and, in all but the dearest crystals, PBE0-D4 are single points on those structures. The compound is taken to stay this crystal and to evaporate whole: melting, other crystal forms, the loss of a ligand and decomposition weren't calculated, so a value doesn't show that it can be sublimed. In a check against measurements, rev-vdW-DF2 met our marks for enthalpies and temperatures, but missed our mark for changes between like compounds. They're mostly halides, carbonyls, cyclopentadienyls and β-diketonates, with no amide or alkoxide. Some vibrations, single points and gases' shapes were redone after its first scores. On 69 measured crystals the enthalpy's mean error was 13% in rev-vdW-DF2, 13% in r²SCAN-D4, 19% in r²SCAN+rVV10 and 11% in PBE0-D4, with biases of +8%, +3%, +17% and +3%. Part of that is the measurements', as two of one compound differ by 13% on average, in the 39 that have several. In rev-vdW-DF2 the change between 92 like pairs was off by 14 kJ/mol (81% of its mean size), with the right sign in 40 of the 53 changes of 10 kJ/mol or more. On 29, the kelvins at which a measured pressure is reached were off by 8%, 12%, 8% and 12%, in that order of methods, and the pressures by a mean 1.0, 1.6, 1.0 and 1.7 powers of ten. For the 16 metal-organics, hypothetical packings included, log10 of the calculated pressure over the measured one averaged +1.2, +1.9, +0.1 and +2.4, and 9 M(acac)3's entropies of sublimation were 12 to 20% too high, which r²SCAN+rVV10's high enthalpies offset. Hypothetical packings were off by 24% in 25 enthalpies and 15% in 6 temperatures, in rev-vdW-DF2. The worst temperature, ZrBr4's, was off by -44%."], "members": [{"member": "Cr(C12H13)2 in P2_1/c, COD 4071921", "rev-vdW-DF2": 130.1, "r²SCAN-D4": 116.3, "r²SCAN+rVV10": 133.5, "PBE0-D4": 114.7}, {"member": "Co(C12H13)2 in P-1, COD 2012197", "rev-vdW-DF2": 126.6, "r²SCAN-D4": 113.7, "r²SCAN+rVV10": 130.6, "PBE0-D4": 109.8}], "agreement": {"margin": 2.0, "all methods": {"on_each_member's_sign": {"agree": 2, "disagree": 0}, "on_each_pair's_order": {"agree": 1, "disagree": 0}}, "r²SCAN-D4 against rev-vdW-DF2": {"on_each_member's_sign": {"agree": 2, "disagree": 0}, "on_each_pair's_order": {"agree": 1, "disagree": 0}, "mean_difference": -13.3, "mean_absolute_difference_as_percent_of_the_mean_size": 10.4, "mean_absolute_difference_in_changes_between_members_as_percent_of_their_mean_size": 25.7}, "r²SCAN+rVV10 against rev-vdW-DF2": {"on_each_member's_sign": {"agree": 2, "disagree": 0}, "on_each_pair's_order": {"agree": 1, "disagree": 0}, "mean_difference": 3.7, "mean_absolute_difference_as_percent_of_the_mean_size": 2.9, "mean_absolute_difference_in_changes_between_members_as_percent_of_their_mean_size": 17.1}, "PBE0-D4 against rev-vdW-DF2": {"on_each_member's_sign": {"agree": 2, "disagree": 0}, "on_each_pair's_order": {"agree": 1, "disagree": 0}, "mean_difference": -16.1, "mean_absolute_difference_as_percent_of_the_mean_size": 12.5, "mean_absolute_difference_in_changes_between_members_as_percent_of_their_mean_size": 40.0}}}]}